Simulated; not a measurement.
{"formula": "AgCl", "space_group": "Fm-3m", "property": "lattice thermal conductivity", "of": {"temperature_K": 300}, "method": {"name": "the phonons' Boltzmann equation with three-phonon, four-phonon and isotope scattering, and wave-like tunnelling between branches, on forces from r²SCAN", "program": "Our DFT code, phono3py 4.13 and FourPhonon 1.3, with our own scripts for the force constants", "known_error": "In our tests near 300 K, some in PBEsol, crystals that were too anharmonic for this method or had imaginary modes came out at 0.3 to 4 times the measured value."}, "notes": ["Wavevectors q are in the reciprocal axes of the conventional cell.", "The remaining notes are on the crystal's structure and ground state.", "r²SCAN puts Cu's and Ag's filled d levels too high, so such a compound's gap is typically 1 to 2 eV too narrow, and can close."], "caution": "Some of these results are doubtful; see the notes after them.", "values": {"conductivity_W_per_m_K": null}, "structure": {"cell": {"a": 5.545}, "sites": [["Ag", "4a", 0, 0, 0], ["Cl", "4b", 0.5, 0.5, 0.5]], "relaxed_in": "r²SCAN", "starting_structure": "a calculated one from the Materials Project"}, "measured": ["The measured thermal conductivity of the lattice is 1 W/(m K), at 300 K, by the transient plane source technique (quoted by Toher et al., arXiv:1407.7789, 2014).", "Defects scatter too, so a real sample's value tends to lie below a perfect crystal's."], "ground_state": {"method": "r²SCAN", "program": "our DFT code", "energy_above_hull_meV_per_atom": 0, "magnetic_order": "none"}, "notes_on_the_results": {"notes": ["The conductivity isn't settled, since in displacements as large as thermal motion's at 300 K the cubic forces are 40.1% of the harmonic ones, and we trust force constants of the lattice at rest only up to 30%. The fitted force constants give no imaginary phonon.", "Its phonons' widths are on average 28.4% of their frequencies, counting none as over 100%, where we trust this perturbation theory only up to 8%. The solution itself came to 0.77 W/(m K), as a mean over directions. That and the figures below may be far off, and count as no values. In our tests, crystals that were too anharmonic mostly came out at 0.4 to 0.9 times their measured conductivities, but CuI at 4 times. The force constants were fitted to the forces in 72 randomly displaced supercells, with Born charges found by perturbation theory in our DFT code with r²SCAN.", "The heat capacity is 1.90 MJ/(m³ K). In displacements as large as classical thermal motion's, the cubic forces are 40% of the harmonic ones. The strongest bonds set that figure, which says little of a loosely held atom. Over all the modes, most of which carry little heat, the phonons' widths are on average 28.4% of their frequencies. Four-phonon collisions make 19% of the scattering of those that carry the heat.", "Half of the heat is carried by phonons below 45 cm⁻¹, and nine tenths below 125, in a spectrum that reaches 196. Half is carried by free paths of over 1.3 nm, in modes that hold 8.5% of the heat capacity. Half is carried by phonons that are faster than 1.8 km/s, and half by those that live longer than 0.89 ps. These medians follow whichever modes still carry the heat, so more scattering can raise them.", "By frequency, in steps of 20 cm⁻¹ from zero, the shares of the heat are 15, 28, 22, 12, 4, 7, 7 and 3%, with 2% above 160. By branch, counted from the lowest at each wavevector, they are 20, 27, 31, 10, 10 and 2%.", "These are the 8 modes with the largest shares of the heat on this mesh of 9,261 wavevectors, each with its number of equivalent wavevectors, its frequency, speed and lifetime, and their joint share: branch 3 at q = (1/21, 1/21, 1/21), ×8, 16 cm⁻¹, 3.2 km/s, 16 ps, 4.6%; branch 3 at q = (1/7, 1/21, 1/21), ×24, 32 cm⁻¹, 3.2 km/s, 2.9 ps, 1.8%; branch 3 at q = (2/21, 2/21, 0), ×12, 26 cm⁻¹, 3.1 km/s, 5.3 ps, 1.7%; branch 3 at q = (2/21, 0, 0), ×6, 20 cm⁻¹, 3.5 km/s, 6.3 ps, 1.5%; branch 3 at q = (1/7, 1/7, 1/21), ×24, 40 cm⁻¹, 2.9 km/s, 2.4 ps, 1.1%; branch 2 at q = (1/7, 1/21, 1/21), ×24, 12 cm⁻¹, 1.6 km/s, 6.5 ps, 0.9%; branch 3 at q = (2/21, 2/21, 2/21), ×8, 31 cm⁻¹, 3.0 km/s, 5.0 ps, 0.9%; branch 3 at q = (5/21, 1/7, 1/21), ×48, 53 cm⁻¹, 2.7 km/s, 1.0 ps, 0.8%. The modes nearest Γ also stand for the longer waves that the mesh misses, so their shares, and those of the lowest frequencies, depend on the mesh. The four-phonon rates are sampled at random, so the lifetime and share of a mode that is scattered mostly that way can be far off.", "It would be 18% higher without four-phonon scattering, the same with one isotope of each element, and the same by relaxation times. Tunnelling between modes gives 28% of it, or 0.21 W/(m K), which is left out of the shares of the heat above. Our own correction for the longest sound waves, which phono3py's mesh samples poorly, gives 3% of the conductivity. In grains of 100 nm, whose walls scatter every phonon, it is 0.74 W/(m K), or 96% as much. That includes 0.21 W/(m K) of tunnelling, which was calculated again with the walls' scattering added to the modes' widths. Of the heat in those grains, tunnelling aside, half is carried below 46 cm⁻¹ and nine tenths below 126, and the lowest three branches carry 78%. Tunnelling isn't calculated again for the mean values without four-phonon scattering and with one isotope of each element, but is held at 0.21 W/(m K).", "By the fitted force constants, the lowest optical mode at Γ is 116 cm⁻¹, with 75% of its kinetic energy on Cl and 25% on Ag; and the lowest mode of the waves that double the cell, at X, is 32 cm⁻¹, moving the atoms mostly across the wavevector, with 86% of its kinetic energy on Ag and 14% on Cl. Under 40 cm⁻¹ the fit can be off by tens of cm⁻¹, and can hide a weak instability. A mode can be low because its atoms are heavy, so these shares needn't show which atom is held most loosely.", "At 300 K its phonons are strongly damped. Heat then also shifts their frequencies, which is left out, and can change the value by a third or more.", "A separate calculation of its harmonic spectrum, by frozen waves, found no imaginary mode at its own wavevectors.", "The remaining notes are on the crystal's structure and ground state.", "The crystal's relaxation began in space group P2_1/m with 4 atoms in the primitive cell, and ended within 0.03 Å of the higher symmetry of space group Fm-3m.", "Only estimates put some other structures of this formula higher, so one may still be lower. They rest partly on a stored DFT result in VASP's r²SCAN+rVV10, shifted by a fit to the scale of our DFT code's r²SCAN, and partly on structures that a learned potential relaxed, and DFT didn't."]}, "run_times": {"this_property": ["Drawing of randomly displaced supercells: 1 s on 4 vCPUs (AMD EPYC).", "Our DFT code, r²SCAN single point, 66 runs: from 7 s (18 atoms, 12 k-points) to 23 s (26 atoms, 18 k-points) on 4 vCPUs (AMD EPYC), summing to 16 min.", "Our DFT code, r²SCAN single point, 10 runs: from 5 s (28 atoms, 18 k-points) to 19 s (30 atoms, 3×3×3 k-mesh) on 16 vCPUs (AMD EPYC), summing to 1.8 min.", "Our DFT code, r²SCAN DFPT permittivity and Born charges with their ground state (2 atoms, 6×6×6 k-mesh, further k-points of its own for the field's response): 7 s on 4 vCPUs (AMD EPYC).", "phono3py and FourPhonon, phonon Boltzmann transport with three-phonon scattering and randomly sampled four-phonon processes, after a fit of force constants to given forces (2 atoms, 9,261 three-phonon q-points): 96 s on 16 vCPUs (AMD EPYC).", "Together these used 2.0 vCPU-hours."]}}